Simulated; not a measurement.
{"formula": "K2SrCeO4", "space_group": "P2/m", "property": "Bader charges", "method": {"name": "r²SCAN, with Bader's analysis of the density", "program": "our DFT code", "known_error": "In our tests on over 100 crystals, our DFT code's and VASP's mean charges of an element differed by 0.01 e in the median, and by about 0.3 e at most, in perchlorates, where our DFT code's match a calculation with all the electrons."}, "notes": ["A Bader charge is not an oxidation state: in a salt it's usually smaller, and in an alloy it also counts how the atoms share the space.", "Our own script averages the atoms' charges, and gives any maximum of the density on a bond between two like atoms of a non-metal or metalloid to those atoms.", "The remaining notes are on the crystal's structure and ground state.", "The gap in r²SCAN is typically 20 to 30% too narrow, by our tests."], "structure": {"cell": {"a": 6.274, "b": 3.636, "c": 6.526, "beta": 108.79}, "sites": [["K", "1a", 0, 0, 0], ["K", "1e", 0.5, 0.5, 0], ["Sr", "1f", 0, 0.5, 0.5], ["Ce", "1g", 0.5, 0, 0.5], ["O", "2m", 0.2675, 0, 0.6892], ["O", "2n", 0.289, 0.5, 0.3065]], "relaxed_in": "r²SCAN", "starting_structure": "a calculated one from the Alexandria database"}, "values": {"mean_charges_e": {"K": 0.81, "Sr": 1.55, "Ce": 2.26, "O": -1.36}, "mean_basin_volumes_Å3": {"K": 19.8, "Sr": 17.0, "Ce": 16.5, "O": 17.0}}, "ground_state": {"method": "r²SCAN", "program": "our DFT code", "energy_above_hull_meV_per_atom": 0, "magnetic_order": "none"}, "run_times": {"this_property": ["Our DFT code, r²SCAN single point with Bader charges (8 atoms, 250 k-points): 44 s on 4 vCPUs (Intel Xeon)."]}}